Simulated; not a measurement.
{"formula": "SrCaAsBr", "space_group": "R3m", "property": "spin–orbit splittings at the band edges", "method": {"name": "r²SCAN with spin–orbit coupling", "program": "dft", "known_error": "In our tests on 11 semiconductors with no atom heavier than tellurium, r²SCAN's split-off energies were typically 5% under the measured ones (in Carrier and Wei, arXiv:cond-mat/0403409), while its gaps are usually too narrow, and its spin splittings have had only one test against measurement (Sakano et al., arXiv:1205.3005)."}, "notes": ["The bands, and so the gap, were made self-consistent with spin–orbit coupling, with no atom moved.", "Coordinates of k are in the reciprocal axes of the conventional cell.", "The remaining notes are on the crystal's structure and ground state.", "The gap in r²SCAN+rVV10 is typically 20 to 30% too narrow, by our tests."], "structure": {"cell": {"a": 4.411, "c": 21.48}, "sites": [["Sr", "3a", 0, 0, 0], ["Ca", "3a", 0, 0, 0.4747], ["As", "3a", 0, 0, 0.7433], ["Br", "3a", 0, 0, 0.2361]], "relaxed_in": "r²SCAN+rVV10", "starting_structure": "a calculated one from the Alexandria database"}, "values": {"r²SCAN_gap_without_the_coupling_eV": 1.73, "r²SCAN_gap_with_the_coupling_eV": 1.65, "valence_top_at": "Γ", "conduction_bottom_at": "zone-boundary point k = (0, 0.5, 1)", "valence_spin_splitting_meV": 0, "valence_spin_splitting_coefficient_α_eV_Å": "under 0.05", "conduction_spin_splitting_meV": 0, "conduction_spin_splitting_coefficient_α_eV_Å": "under 0.05"}, "ground_state": {"method": "r²SCAN+rVV10", "program": "dft", "energy_above_hull_meV_per_atom": 12, "magnetic_order": "none"}, "notes_on_the_results": {"notes": ["Without the coupling, neither edge is a threefold level that lies clear of the other bands, so no split-off energy is given.", "Spins at the valence edge: the band's two branches lie within 1 meV of each other. Near Γ they have no splitting that is linear in k, or one with a coefficient under 0.05 eV Å.", "Spins at the conduction edge: the band's two branches lie within 1 meV of each other. Near the zone-boundary point k = (0, 0.5, 1) they have no splitting that is linear in k, or one with a coefficient under 0.05 eV Å. The fit gives about 0.009, which is too small to be resolved here."]}, "run_times": {"this_property": ["r²SCAN single point, 2 runs (4 atoms): 6 s (108 k-points) and 9 s (338 k-points) on 4 vCPUs (Intel Xeon).", "r²SCAN single point with band energies, 2 runs (4 atoms, 108 k-points): 6 s (bands at 8 k-points) and 11 s (bands at 69 k-points) on 4 vCPUs (Intel Xeon).", "r²SCAN+SOC single point with band energies (4 atoms, 108 k-points, with a search for the band edges over many further k-points): 10 s on 16 vCPUs (Intel Xeon).", "Together these used 4.8 vCPU-minutes."]}}